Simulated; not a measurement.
{"formula": "ZnTe", "space_group": "P6_3mc", "property": "point defect", "of": {"defect": "Sb on Te's site", "site": ["Te", "2b", "1/3", "2/3", 0.4687]}, "method": {"name": "HSE06 supercell at one k-point, with the atoms held where r²SCAN+rVV10 left them after a search in PBEsol, and corrected for its size", "program": "VASP 6.6.1, with our DFT code for the band gap and the permittivities, and pydefect 0.10.1 for the correction"}, "notes": ["Only the nearest neighbours are listed, so longer bonds may be left out.", "The remaining notes are on the crystal's structure and ground state.", "A crystal with this formula and space group has been made, but this one began from another, predicted structure, and needn't have the same arrangement of atoms.", "The gap in r²SCAN+rVV10 is typically 20 to 30% too narrow, by our tests.", "With spin–orbit coupling a gap in r²SCAN+rVV10 is usually too narrow, so it needn't be nearer the real one than the gap without."], "caution": "Some of these results are doubtful; see the notes after them.", "values": {"host_band_gap_eV": 2.33, "stable_charges": [0, -1], "transition_levels": [{"charges": "0/-1", "above_valence_band_eV": 0.37, "below_conduction_band_eV": 1.95}]}, "structure": {"cell": {"a": 4.297, "c": 28.127}, "sites": [["Zn", "2a", 0, 0, 0], ["Zn", "2b", "1/3", "2/3", 0.1248], ["Zn", "2b", "1/3", "2/3", 0.3752], ["Zn", "2b", "1/3", "2/3", 0.7499], ["Te", "2a", 0, 0, 0.0936], ["Te", "2b", "1/3", "2/3", 0.2184], ["Te", "2b", "1/3", "2/3", 0.4687], ["Te", "2b", "1/3", "2/3", 0.8438]], "relaxed_in": "r²SCAN+rVV10", "starting_structure": "a guess, made by putting other elements into another crystal's structure, and relaxing or resizing it with learned potentials"}, "ground_state": {"method": "r²SCAN+rVV10", "program": "our DFT code", "energy_above_hull_meV_per_atom": 0, "magnetic_order": "none"}, "notes_on_the_results": {"notes": ["Charges from +1 to −1 were calculated, in a supercell of 112 atoms whose images lie 11.4 Å apart. There, at one mean-value k-point, away from Γ, VASP relaxed ten defect structures with PBEsol, and then, with r²SCAN+rVV10, the best at each charge that the defect held. A relaxation stops, often at its first step in the second functional, once it is predicted to gain under 4 meV more in the first or 8 meV in the second, and that gain is counted. One that runs out of steps may have up to 50 meV left. The size correction (after Kumagai and Oba) uses a static permittivity of 10.2 to 10.3 by axis. Of three sites it is on the one that is lowest at a charge of −1, by 0.01 and 0.01 eV in PBEsol. Its other charges were started only there, and on another site its levels may differ. Of the four sites that Te has, only three were calculated.", "VASP then ran HSE06 on three of the defect's structures and on the perfect cell, with the atoms held. Those are the states that were stable in r²SCAN or might become so, and the hybrid hasn't tested any other charge. The valence-band top is the perfect cell's highest level, moved by r²SCAN's step from its k-point to the true top, and the gap of 2.3 eV is HSE06's by our DFT code. These values leave out spin–orbit coupling, which narrows the ground state's gap by 0.27 eV.", "As the Fermi level rises through the gap, the defect's charge goes from 0 to −1. (0/−1) lies 0.37 eV above the valence-band top and 1.95 eV below the conduction-band bottom. No positive state was found to be stable in the gap (though the crossing (+1/0) lies only 0.10 eV inside the valence band).", "Counting from the valence-band top, the study from r²SCAN+rVV10's energies, in the same gap, has (0/−1) at 0.47 eV.", "At a charge of −1, it has 4 Zn at 2.55 Å, where Te had 4 Zn at 2.63 Å. At a charge of 0, with one unpaired electron, it has 4 Zn at 2.55 to 2.61 Å, where Te had 4 Zn at 2.63 Å.", "Another form of this crystal is 1 meV per atom lower, so this one may be unstable to a distortion that this supercell can't hold."], "on_the_method": {"known_error": "Only two deep acceptors' levels were checked, which were 0.06 and 0.13 eV deeper than measured."}}, "run_times": {"this_property": ["Our DFT code, r²SCAN single point, 2 runs (16 atoms): 14 s (27 k-points) and 42 s (162 k-points) on 4 vCPUs (AMD EPYC).", "Our DFT code, r²SCAN single point with band energies (16 atoms, 27 k-points, bands at 32 k-points): 18 s on 16 vCPUs (AMD EPYC).", "Our DFT code, r²SCAN single point with band energies (16 atoms, 27 k-points, bands at 3 k-points): 12 s on 4 vCPUs (AMD EPYC).", "Our DFT code, HSE06 single point with band energies (16 atoms, 27 k-points, bands at 1 k-point): 2.3 min on 16 vCPUs (Intel Xeon).", "Our DFT code, r²SCAN single point with band energies (16 atoms, 49 k-points, bands at 4 k-points): 15 s on 4 vCPUs (Intel Xeon).", "Our DFT code, r²SCAN DFPT Γ-point phonons, permittivity and Born charges with their ground state (16 atoms, 49 k-points, 200-point k-mesh for the density and further k-points of its own for the field's response): 2.6 min on 16 vCPUs (Intel Xeon).", "pydefect, finite-size charge corrections, 17 runs: 2 to 7 s each on 4 vCPUs (AMD EPYC), summing to 56 s.", "Its runs, timed or not, include those on the perfect crystal, and the semilocal search for the defect's structures."]}}